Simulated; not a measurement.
{"formula": "NaGaF4", "space_group": "Pbcn", "property": "spin–orbit splittings at the band edges", "method": {"name": "r²SCAN with spin–orbit coupling", "program": "dft", "known_error": "In our tests on 11 semiconductors with no atom heavier than tellurium, r²SCAN's split-off energies were typically 5% under the measured ones (in Carrier and Wei, arXiv:cond-mat/0403409), while its gaps are usually too narrow, and its spin splittings have had only one test against measurement (Sakano et al., arXiv:1205.3005)."}, "notes": ["The bands, and so the gap, were made self-consistent with spin–orbit coupling, with no atom moved.", "The crystal has an inversion, which with time reversal keeps every level twofold, so no band's spins are split.", "The remaining notes are on the crystal's structure and ground state.", "The gap of a halide in r²SCAN is typically 25 to 35% too narrow, by our tests."], "values": {"r²SCAN_gap_without_the_coupling_eV": 6.38, "r²SCAN_gap_with_the_coupling_eV": 6.37, "valence_top_at": "Γ", "conduction_bottom_at": "Γ", "valence_spin_splitting_meV": 0, "valence_spin_splitting_coefficient_α_eV_Å": 0, "conduction_spin_splitting_meV": 0, "conduction_spin_splitting_coefficient_α_eV_Å": 0}, "structure": {"cell": {"a": 4.854, "b": 5.517, "c": 10.967}, "sites": [["Na", "4a", 0, 0, 0], ["Ga", "4c", 0, 0.3433, 0.25], ["F", "8d", 0.1582, 0.3278, 0.1], ["F", "8d", 0.2467, 0.0851, 0.3094]], "relaxed_in": "r²SCAN", "starting_structure": "a guess, made by putting other elements into another crystal's structure, and relaxing or resizing it with learned potentials"}, "ground_state": {"method": "r²SCAN", "program": "dft", "energy_above_hull_meV_per_atom": 0, "magnetic_order": "none"}, "notes_on_the_results": {"notes": ["Without the coupling, neither edge is a threefold level that lies clear of the other bands, so no split-off energy is given."]}, "run_times": {"this_property": ["r²SCAN+SOC single point with band energies (24 atoms, 36 k-points, with a search for the band edges over many further k-points): 10 s on 16 vCPUs (AMD EPYC)."]}}